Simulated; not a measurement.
{"fragment": "C2H4", "formula": "C2H4", "covered_by": "CO*, 8 in the cell, or 4.4 a nm²", "face": "Ir(211)", "about": "Part of a network of reactions for the thermal atomic layer deposition of Ir on itself. The slab was cut from the crystal at rev-vdW-DF2's lattice (a = 3.859 Å), and is 8.5 Å thick, with its lowest 50% of atoms held. It has (111) terraces three atoms wide, between (100) steps. In rev-vdW-DF2's tests of this slab with Cl, CO and an adatom, a finer k-mesh than the energies' moved an energy of adsorption by up to 0.008 eV (0.4%), a wider cell (where the site was the same) by 0.009 eV (0.5%), and more held layers by 0.02 eV (1.2%), where the percentages are of those energies' mean size.", "method": "Plane-wave PAW DFT in our DFT code. rev-vdW-DF2 made the structures and vibrations, from starts that learned potentials proposed, and r²SCAN+rVV10, optB88-vdW and RPBE are single points on those structures. optB88-vdW is close kin to rev-vdW-DF2, so their agreement shows little. RPBE has no dispersion, so it binds large fragments too weakly, to the slab and to each other. A star marks what is adsorbed. Energies are electronic, with no zero-point energy unless they say so. PET-MAD ran with D3 dispersion. The slab is Ir120, with its lowest 60 atoms held, in a cell of 1.82 nm² by 25 Å, with a dipole correction. Its k-mesh is 2×2 shifted for structures and 2×2 shifted for energies, which are extrapolated from a Gaussian smearing of 0.2 eV. Each energy had a search for lower electronic states. rev-vdW-DF2's also tested for a magnet, and the other methods have spin only where it found one. In a bond or a structure the slab's atoms are marked (s) and the layer's (l), and z is from the slab's highest atom under the layer alone. Atoms count as bonded within 1.22 times the sum of their covalent radii plus 0.1 Å, and hollows of different stacking aren't told apart. Wavenumbers are with the slab held still, so by the reduced mass the stretch of a bond to one of its atoms is too low, by up to about half where that atom is much the lighter. The layer is held still too, so the stretch of a heavy atom's bond to one of its light atoms can be several times too low. The layer's copies are spectators, and whatever the equation names is added to them. Every structure has that same count, which stay whole on the slab but are arranged anew, and its energy is taken against the layer alone, as its own search arranged it, which needn't be the lowest way. What is added can squeeze the spectators into the rest of a small cell, which can cost more than on a wide face at this coverage. Only a metal atom that is added, bare or in a complex, may bond to spectators, and not if one of its ligands is their like. Any other bond to one counts as another species, and so as another step. Whether such a layer would form, or last at a process's temperature, isn't tested here.", "the_layer_alone_in_rev-vdW-DF2": {"copies_by_their_bonds": {"C to 1 Ir": 5, "C to 2 Ir": 3}}, "known_errors": ["Against 9 binding energies of H, O and small molecules on Ru, Rh and Ir, derived from measurements, the mean absolute error was 0.33 eV (29% of the mean size) in rev-vdW-DF2, 0.49 (43%) in r²SCAN+rVV10, 0.33 (29%) in optB88-vdW and 0.29 (25%) in RPBE. In rev-vdW-DF2, all of them were too strong. RPBE's error is mostly that of NH₃ and two alkanes, which it binds too weakly or not at all. In rev-vdW-DF2, 7 differences between them of over 0.2 eV (0.61 on average) were 25% off, and 100% had the right sign. So rev-vdW-DF2 missed our pass mark (0.2 eV and 25%, with differences under 50% off and 85% right in sign). Trends between faces are barely tested. No measured case had a halogen, a precursor or a large ligand, or was on Mo or a compound.", "That check is of clean faces. Among spectators only two values were checked, water's binding among O on Ru and CO's barrier to burning among O on Rh (with 0.44 of a layer, against the measured 0.5), and the mean absolute error was 0.18 eV (20% of the mean size) in rev-vdW-DF2, 0.33 (37%) in r²SCAN+rVV10, 0.18 (21%) in optB88-vdW and 0.27 (30%) in RPBE. These are too few for a pass.", "A lower arrangement may exist. A fragment that is no step's reactant has seldom had such a start.", "Of 161 random states and tops on covered faces, a search twice as long from another seed found one lower by over 0.1 eV for 29 (18%), by 1.12 eV at most, and only a higher one for 25. It found one for 1 of the 2 that had none.", "In 14 random cases with no spin in the narrower cells, VASP's r²SCAN+rVV10 gave the saddles' heights over their two ends within 0.008 eV of this program's on average (1.0% of their mean size), and 0.04 eV at worst."], "search": "The learned potential PET-MAD relaxed 66 starts, and then 32 changes to the lowest. Another learned potential relaxed the lowest again. DFT relaxed 4 of the proposed structures.", "reaction": "C2H4(g) → C2H4*", "its_energy_eV": {"covered": {"rev-vdW-DF2": -1.64, "r²SCAN+rVV10": -2.0, "optB88-vdW": -1.68, "RPBE": -0.9, "range": "1.10 eV, 71% of their mean size (0.36 eV without RPBE)", "signs": "agree"}, "clean": {"rev-vdW-DF2": -2.01, "r²SCAN+rVV10": -2.26, "optB88-vdW": -1.94, "RPBE": -1.32}}, "rise_from_the_clean_face_eV": {"rev-vdW-DF2": 0.37, "r²SCAN+rVV10": 0.27, "optB88-vdW": 0.27, "RPBE": 0.43, "range": "0.16 eV, 48% of their mean size (0.10 eV without RPBE)", "signs": "agree"}, "in_rev-vdW-DF2": {"bonded": "C to 1 Ir (×2)", "bonded_on_the_clean_face": "C to 1 Ir (×2)", "bonds_to_the_slab_Å": {"C1–Ir(s)": [2.12], "C4–Ir(s)": [2.12]}, "own_bonds_Å": {"C1–H2": 1.1, "C1–H3": 1.1, "C1–C4": 1.47, "C4–H5": 1.1, "C4–H6": 1.1}, "bader_charge_e": -0.05, "bader_charges_e": {"C1": -0.12, "H2": 0.04, "H3": 0.05, "C4": -0.12, "H5": 0.04, "H6": 0.05}, "work_function_eV": {"the_layer_alone": 6.37, "with_it": 6.0}, "wavenumbers_cm-1": "93 152 195 436 507 557 690 936 971 1032 1065 1181 1363 1394 2943 2950 3010 3029", "to_the_nearest_spectators_Å": ["C4–C(l) 3.17", "C1–C(l) 3.17", "H2–O(l) 4.56"], "structure_Å": "C1 0.00 0.00 1.71; H2 0.87 0.66 1.75; H3 -0.77 0.30 2.44; C4 0.30 -1.44 1.71; H5 1.36 -1.71 1.74; H6 -0.29 -2.03 2.44; Ir(s) -0.97 0.40 -0.13; Ir(s) -0.45 -2.19 -0.13; C(l) 0.22 -4.61 1.76; C(l) -1.30 2.89 1.76; O(l) 1.64 5.14 2.18"}, "notes": ["Some of the clean face's values are from a cell of another width."], "run_times": ["a search for a fragment's layers with the learned potential PET-MAD (196 atoms): 5,091 s on 16 vCPUs (AMD EPYC).", "anneals by molecular dynamics, and relaxations with a learned potential, and not DFT (136 atoms): 164 s on one shared H100.", "relaxations with a learned potential, and not DFT, 2 runs (136 to 142 atoms): 2 s each on one shared H100.", "rev-vdW-DF2 relaxation of a slab in our DFT code, 8 runs (136 to 142 atoms): 388 to 865 s each on 16 vCPUs (AMD EPYC, Intel Xeon).", "rev-vdW-DF2 single point on a slab in our DFT code, with a search for lower electronic states, 3 runs (136 to 142 atoms): 74 to 1,360 s each on 16 vCPUs (AMD EPYC, Intel Xeon).", "a search for a fragment's poses with the learned potential PET-MAD (126 atoms): 230 s on 16 vCPUs (Intel Xeon).", "a search for a fragment's poses among spectators with the learned potential PET-MAD (142 atoms): 536 s on 16 vCPUs (AMD EPYC).", "r²SCAN+rVV10 single point on a slab in our DFT code, with a search for lower electronic states, 2 runs (136 to 142 atoms): 262 to 890 s each on 16 vCPUs (AMD EPYC, Intel Xeon).", "optB88-vdW single point on a slab in our DFT code, with a search for lower electronic states, 2 runs (136 to 142 atoms): 98 to 195 s each on 16 vCPUs (AMD EPYC, Intel Xeon).", "RPBE single point on a slab in our DFT code, with a search for lower electronic states, 2 runs (136 to 142 atoms): 69 to 159 s each on 16 vCPUs (AMD EPYC, Intel Xeon).", "rev-vdW-DF2 force constants of an adsorbate by finite differences in our DFT code (142 atoms): 1,631 s on 16 vCPUs (AMD EPYC)."]}